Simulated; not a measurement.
{"property": "hyperfine couplings of a paramagnetic defect, as ESR and ENDOR would see them", "host": "α-quartz SiO₂", "formula": "SiO2", "defect": "a vacancy of O next to an interstitial H", "symbol": "v_O–H_i", "charge": 0, "spin_S": "1/2", "method": "Every coupling is calculated by DFT, and not measured, in the plane-wave PAW program VASP 6.6.1 (a patched build), with the tensors as in Szász, Hornos, Marsman and Gali (Phys. Rev. B 88, 075202). Each is under its method's name: the screened hybrid HSE06; DD-PBE0, an unscreened hybrid with a share of 1/ε∞ = 0.417 of exact exchange (with ε∞ from r²SCAN in our DFT code); the meta-GGA r²SCAN; or the GGA PBEsol. With less exact exchange a trapped carrier tends to spread further. The cell has 144 sites, on r²SCAN's lattice from our DFT code, with the Γ point alone, a cutoff of 400 eV and the PAW files H, O and Si_GW. The starting structure and the spin came from an earlier search over sites, shapes and spins, in r²SCAN and HSE06 in our DFT code. HSE06 relaxed it at that spin, aiming at forces under 0.05 eV/Å. Each method was then made self-consistent at that one structure and spin, from HSE06's orbitals. The contact term includes VASP's perturbative term for the core's polarisation at O, which VASP finds with a GGA's potential in every method. It leaves out the frozen core's polarisation at Si. The calculation is scalar-relativistic, with no spin–orbit coupling, and so has no g shift and no orbital term. It has no vibrations either. Nuclear spins, moments and abundances are from EasySpin's table, after Stone (IAEA INDC(NDS)-0658 and 0650).", "lab_check": "For nuclei other than transition-metal guests' own, the method passed its check against 73 measured couplings of 45 centres: HSE06's median error in a coupling's size was 7%, with 65 within 30%. DD-PBE0's was 7%, r²SCAN's 10% and PBEsol's 19%. HSE06's median error in 16 measured quadrupole couplings' sizes was 8%, and 58 of 71 centres had the point group of their source's model. Signs weren't checked, and many of the measured values were read from abstracts or from others' tables. Another 8 measured centres have no finished calculation.", "known_error": "In tests in HSE06 on a few centres, the largest coupling of the atom with the most spin changed by up to 7% in a cell twice as large (5 centres, in SiC, AlN, Si₃N₄ and HfO₂), by up to 3% with a higher cutoff and finer grids (9 centres), and by under 1% when relaxed further (10). In the first two of those tests, weaker couplings changed by up to 11% and 6%. All of those were at the Γ point. For five more centres in smaller cells of InGaZnO₄, In₂O₃ and ZnO, three of them at a mean-value point, the higher cutoff and finer grids changed none by over 4%. In narrower gaps the spin reaches further, and the errors are larger: for Se⁺ in Si, in PBEsol, 512 sites on a mesh changed the nearest Si's coupling by about 20%, and a weaker one by over a factor of two. Each PAW file was tested on a few small radicals or free ions, against all-electron X2C in PySCF in the same functional, with the coupling's operator by our own code. Each isotope below has VASP's error in a for the worst test with s-like spin, and for the worst with pure p or d spin, whose a comes from polarisation alone, where there was such a test. Those errors are percentages of the all-electron HSE06 value, and a positive one lies on the side away from zero. With p or d spin, much of r²SCAN's and PBEsol's difference from HSE06 in a is this error in the core's treatment, so b and the atoms' spins compare the functionals more fairly. The field gradients weren't tested in that way. Quadrupole couplings of B, Zn, Ga, Ge and In may be somewhat off. Searching 61 defects again, with three times the random moves, found a lower state at 7 of their 183 stable charges (4%).", "definitions": "Couplings are for H = S·A·I, with the state's whole spin S, and include the sign of the isotope's magnetic moment. The isotropic part a is the contact term. The axial part b is half of the dipolar principal value of largest size, so an axial tensor has a + 2b along its axis and a − b across it. At g = 2, 28.0 MHz splits a line by 1 mT. Vzz is the electric field gradient's principal value of largest size, and η is |Vxx − Vyy|/|Vzz|. In the methods other than HSE06, b and Vzz are from the principal values whose axes lie nearest to HSE06's. An atom's spin is the net spin, in electrons, of all the space that is nearer to it than to any other atom, so a vacancy's is shared among its neighbours. The parts by angular momentum are those within its PAW sphere, which misses much of a diffuse orbital and can take in some of a neighbour's. Places are in Å from the defect's middle. They and the axes are in the Cartesian frame of the primitive cell below. A small v is a vacancy.", "notes": ["In the search this charge was never the lowest, at any Fermi level in the gap, so it would be seen only out of equilibrium, as after light or irradiation."], "structure_in_HSE06": {"in_words": "One H lies between the sites, with 1 Si at 1.45 Å. A 2-fold site of O is empty, 0.31 Å from the H.", "atoms_as_element_x_y_z_spin": ["H -0.05 0.14 0.02 0.00", "Si 0.92 1.06 0.60 0.00", "Si 0.04 -2.05 -1.70 0.63"]}, "spin_on_all_atoms_by_element": {"HSE06": {"H": 0.0, "O": 0.36, "Si": 0.64}, "DD-PBE0": {"H": 0.0, "O": 0.35, "Si": 0.65}, "r²SCAN": {"H": 0.0, "O": 0.36, "Si": 0.64}, "PBEsol": {"H": 0.0, "O": 0.38, "Si": 0.62}}, "isotopes": {"¹H": {"I": "1/2", "γ/2π_MHz/T": 42.577, "natural_abundance_percent": 99.9885, "tests_on_radicals": {"with s-like spin": {"all_electron_a_in_HSE06_MHz": 1440, "VASP's_error_percent": {"HSE06": 0, "r²SCAN": 1, "PBEsol": 0}}}}, "²⁹Si": {"I": "1/2", "γ/2π_MHz/T": -8.465, "natural_abundance_percent": 4.6832, "tests_on_radicals": {"with s-like spin": {"all_electron_a_in_HSE06_MHz": -416, "VASP's_error_percent": {"HSE06": 1, "r²SCAN": -5, "PBEsol": 2}}, "with pure p spin": {"all_electron_a_in_HSE06_MHz": -145, "VASP's_error_percent": {"HSE06": 3, "r²SCAN": -15, "PBEsol": 8}}, "VASP's_error_in_b_in_HSE06_percent": -1}}, "¹⁷O": {"I": "5/2", "γ/2π_MHz/T": -5.774, "Q_barn": -0.0256, "natural_abundance_percent": 0.038, "tests_on_radicals": {"with s-like spin": {"all_electron_a_in_HSE06_MHz": -275, "VASP's_error_percent": {"HSE06": 3, "r²SCAN": 15, "PBEsol": 6}}, "with pure p spin": {"all_electron_a_in_HSE06_MHz": -58.8, "VASP's_error_percent": {"HSE06": 5, "r²SCAN": 69, "PBEsol": 19}}, "VASP's_error_in_b_in_HSE06_percent": 2}}}, "about_the_shells": "No symmetry was imposed on the runs. The approximate point group has those of the crystal's operations that keep the nearby atoms within 0.07 Å (0.2 Å in a flexible network, if its bonds match), and the main spins and their couplings within 15%, in HSE06 or on a mesh if one was run. Spins and tensors are averaged over it, since the supercell and its k-point often have less symmetry than the defect. Where they split like nuclei by more than that, the group found is too low. A shell is the nuclei of one element that lie about as far from the defect's middle and whose principal values match within about 5% of the largest, by symmetry or by chance. Its values are their mean, and its place, neighbours and axis are those of one of them. Only the defect's own atoms, those with the most spin and the most strongly coupled are given, and none that lies nearly as close to the defect's image in the next cell. The values are for one frozen structure, whose spin can be gathered on fewer atoms than ESR finds. A real centre that hops or tunnels between like distortions shows their average, and one on another of the host's sites may differ.", "approximate_point_group": "C1", "shells": [{"nucleus": "¹H", "count": 1, "role": "the defect's own", "place_Å": "-0.05 0.14 0.02", "from_the_nearest_atom_with_the_most_spin_Å": 2.79, "neighbours": "1 Si at 1.45 Å", "spin_on_each_atom": {"HSE06": 0.001, "DD-PBE0": 0.001, "r²SCAN": 0.002, "PBEsol": 0.002}, "isotropic_a_MHz": {"HSE06": 1.11, "DD-PBE0": 0.91, "r²SCAN": 1.37, "PBEsol": 1.63}, "axial_b_MHz": {"HSE06": 1.52, "DD-PBE0": 1.52, "r²SCAN": 1.53, "PBEsol": 1.51}, "principal_values_in_HSE06_MHz": [4.14, -0.51, -0.31], "axis_of_b_in_HSE06": "0.02 0.83 0.56"}, {"nucleus": "²⁹Si", "count": 1, "role": "the one with the most spin in HSE06", "place_Å": "0.04 -2.05 -1.70", "neighbours": "3 O at 1.62 to 1.64 Å", "spin_on_each_atom": {"HSE06": 0.627, "DD-PBE0": 0.638, "r²SCAN": 0.625, "PBEsol": 0.596}, "spin_in_its_sphere_in_HSE06": {"s": 0.126, "p": 0.165, "d": 0.02}, "isotropic_a_MHz": {"HSE06": -1168, "DD-PBE0": -1190, "r²SCAN": -1177, "PBEsol": -1121}, "axial_b_MHz": {"HSE06": -59.1, "DD-PBE0": -61.2, "r²SCAN": -58.3, "PBEsol": -53.8}, "principal_values_in_HSE06_MHz": [-1287, -1110, -1109], "axis_of_b_in_HSE06": "0.02 0.85 0.52"}, {"nucleus": "¹⁷O", "count": 1, "place_Å": "-0.35 -2.37 -0.16", "from_the_nearest_atom_with_the_most_spin_Å": 1.62, "neighbours": "2 Si at 1.61 to 1.62 Å", "spin_on_each_atom": {"HSE06": 0.08, "DD-PBE0": 0.079, "r²SCAN": 0.08, "PBEsol": 0.083}, "spin_in_its_sphere_in_HSE06": {"s": 0.007, "p": 0.056}, "isotropic_a_MHz": {"HSE06": -64.8, "DD-PBE0": -66.2, "r²SCAN": -68.3, "PBEsol": -64.4}, "core's_part_of_a_in_HSE06_MHz": 9.13, "axial_b_MHz": {"HSE06": -12.9, "DD-PBE0": -12.9, "r²SCAN": -13.2, "PBEsol": -12.6}, "principal_values_in_HSE06_MHz": [-90.5, -52.7, -51.2], "axis_of_b_in_HSE06": "-0.09 0.48 0.87", "quadrupole_coupling_eQVzz/h_MHz": {"HSE06": -4.99, "DD-PBE0": -5.08, "r²SCAN": -4.74, "PBEsol": -4.72}, "η_in_HSE06": 0.35}, {"nucleus": "¹⁷O", "count": 1, "place_Å": "1.52 -1.38 -1.75", "from_the_nearest_atom_with_the_most_spin_Å": 1.63, "neighbours": "2 Si at 1.62 to 1.63 Å", "spin_on_each_atom": {"HSE06": 0.069, "DD-PBE0": 0.067, "r²SCAN": 0.068, "PBEsol": 0.071}, "spin_in_its_sphere_in_HSE06": {"s": 0.006, "p": 0.049}, "isotropic_a_MHz": {"HSE06": -53.8, "DD-PBE0": -54.6, "r²SCAN": -57.3, "PBEsol": -54.2}, "core's_part_of_a_in_HSE06_MHz": 8.12, "axial_b_MHz": {"HSE06": -11.4, "DD-PBE0": -11.3, "r²SCAN": -11.5, "PBEsol": -11.1}, "principal_values_in_HSE06_MHz": [-76.5, -43.0, -41.9], "axis_of_b_in_HSE06": "0.51 0.78 0.35", "quadrupole_coupling_eQVzz/h_MHz": {"HSE06": -4.77, "DD-PBE0": -4.86, "r²SCAN": -4.53, "PBEsol": -4.52}, "η_in_HSE06": 0.46}, {"nucleus": "¹⁷O", "count": 1, "place_Å": "-0.99 -0.95 -2.34", "from_the_nearest_atom_with_the_most_spin_Å": 1.64, "neighbours": "2 Si at 1.62 to 1.64 Å", "spin_on_each_atom": {"HSE06": 0.071, "DD-PBE0": 0.07, "r²SCAN": 0.071, "PBEsol": 0.073}, "spin_in_its_sphere_in_HSE06": {"s": 0.006, "p": 0.052}, "isotropic_a_MHz": {"HSE06": -50.0, "DD-PBE0": -51.0, "r²SCAN": -53.3, "PBEsol": -50.0}, "core's_part_of_a_in_HSE06_MHz": 8.71, "axial_b_MHz": {"HSE06": -12.0, "DD-PBE0": -12.0, "r²SCAN": -12.2, "PBEsol": -11.7}, "principal_values_in_HSE06_MHz": [-74.0, -38.6, -37.3], "axis_of_b_in_HSE06": "-0.30 0.95 0.10", "quadrupole_coupling_eQVzz/h_MHz": {"HSE06": -4.73, "DD-PBE0": -4.83, "r²SCAN": -4.49, "PBEsol": -4.49}, "η_in_HSE06": 0.47}, {"nucleus": "¹⁷O", "count": 1, "place_Å": "-0.56 -3.99 -3.82", "from_the_nearest_atom_with_the_most_spin_Å": 2.94, "neighbours": "2 Si at 1.61 Å", "spin_on_each_atom": {"HSE06": 0.08, "DD-PBE0": 0.08, "r²SCAN": 0.081, "PBEsol": 0.083}, "spin_in_its_sphere_in_HSE06": {"s": 0.007, "p": 0.031}, "isotropic_a_MHz": {"HSE06": -59.3, "DD-PBE0": -59.9, "r²SCAN": -65.3, "PBEsol": -60.6}, "core's_part_of_a_in_HSE06_MHz": 4.52, "axial_b_MHz": {"HSE06": -6.99, "DD-PBE0": -6.99, "r²SCAN": -7.53, "PBEsol": -7.08}, "principal_values_in_HSE06_MHz": [-73.3, -52.4, -52.2], "axis_of_b_in_HSE06": "0.19 0.63 0.76", "quadrupole_coupling_eQVzz/h_MHz": {"HSE06": -5.59, "DD-PBE0": -5.7, "r²SCAN": -5.35, "PBEsol": -5.26}, "η_in_HSE06": 0.13}, {"nucleus": "¹⁷O", "count": 1, "place_Å": "1.44 -5.03 -2.42", "from_the_nearest_atom_with_the_most_spin_Å": 3.36, "neighbours": "2 Si at 1.61 to 1.62 Å", "spin_on_each_atom": {"HSE06": 0.027, "DD-PBE0": 0.027, "r²SCAN": 0.028, "PBEsol": 0.029}, "spin_in_its_sphere_in_HSE06": {"s": 0.001, "p": 0.008}, "isotropic_a_MHz": {"HSE06": -12.0, "DD-PBE0": -11.7, "r²SCAN": -13.7, "PBEsol": -13.2}, "core's_part_of_a_in_HSE06_MHz": 1.2, "axial_b_MHz": {"HSE06": -2.0, "DD-PBE0": -2.0, "r²SCAN": -2.22, "PBEsol": -1.95}, "principal_values_in_HSE06_MHz": [-16.0, -9.99, -9.94], "axis_of_b_in_HSE06": "-0.44 0.86 0.26", "quadrupole_coupling_eQVzz/h_MHz": {"HSE06": -5.4, "DD-PBE0": -5.49, "r²SCAN": -5.16, "PBEsol": -5.12}, "η_in_HSE06": 0.2}, {"nucleus": "¹⁷O", "count": 1, "place_Å": "-1.01 -5.75 -1.88", "from_the_nearest_atom_with_the_most_spin_Å": 3.85, "neighbours": "2 Si at 1.61 Å", "spin_on_each_atom": {"HSE06": 0.007, "DD-PBE0": 0.007, "r²SCAN": 0.007, "PBEsol": 0.008}, "spin_in_its_sphere_in_HSE06": {"p": 0.002}, "isotropic_a_MHz": {"HSE06": -2.07, "DD-PBE0": -1.88, "r²SCAN": -2.39, "PBEsol": -2.97}, "core's_part_of_a_in_HSE06_MHz": 0.38, "axial_b_MHz": {"HSE06": -0.77, "DD-PBE0": -0.75, "r²SCAN": -0.82, "PBEsol": -0.77}, "principal_values_in_HSE06_MHz": [-3.6, -1.31, -1.29], "axis_of_b_in_HSE06": "0.25 0.97 -0.02", "quadrupole_coupling_eQVzz/h_MHz": {"HSE06": -5.33, "DD-PBE0": -5.42, "r²SCAN": -5.09, "PBEsol": -5.07}, "η_in_HSE06": 0.24}], "agreement_between_methods": {"about": "Each is against HSE06. The overlap is 1 − Σ|s − s′|/Σ(|s| + |s′|) over all atoms, and is 1 where their spins are the same. The counts and the mean are over the shells above that have a principal value of 5 MHz or more in HSE06, and the mean is of the changes' sizes, in the principal value whose axis lies nearest to that of HSE06's largest.", "DD-PBE0": {"overlap_of_the_atoms'_spins": 0.99, "shells_with_the_same_sign_of_a": "6 of 6", "same_strongest_shell": true, "mean_change_in_the_largest_principal_value_percent": 1}, "r²SCAN": {"overlap_of_the_atoms'_spins": 1.0, "shells_with_the_same_sign_of_a": "6 of 6", "same_strongest_shell": true, "mean_change_in_the_largest_principal_value_percent": 6}, "PBEsol": {"overlap_of_the_atoms'_spins": 0.97, "shells_with_the_same_sign_of_a": "6 of 6", "same_strongest_shell": true, "mean_change_in_the_largest_principal_value_percent": 3}}, "host_crystal": {"space_group": "P3_221", "primitive_cell_Å": ["4.9192 0.0000 0.0000", "-2.4596 4.2602 0.0000", "0.0000 0.0000 5.4160"], "supercell_matrix": [[-2, 1, 0], [-2, -3, 0], [2, 1, 2]], "nearest_image_Å": 13}, "run_times": ["a rough start in PBEsol or PBEsol+U, an HSE06 relaxation, and the couplings in HSE06 and then in the three other methods, in VASP (144 atoms): 3,530 s on 16 vCPUs (AMD EPYC)."]}